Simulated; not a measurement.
{"formula": "C3H7MgNO7", "space_group": "P2_12_12_1", "property": "effective masses", "method": {"name": "r²SCAN+rVV10 without spin–orbit coupling or phonons, as the bare bands' conductivity masses, averaged over each edge's carriers at 300 K", "program": "The DFT code and BoltzTraP2 26.3.1"}, "notes": ["A carrier's mass is the harmonic mean over directions.", "The distance to the next band is the least at one k-point, among the states within 0.1 eV of the edge.", "Values are capped at 50 mₑ. A heavier mass is only rough, and the interpolation's noise can make it far too light.", "Coordinates of k are in the reciprocal axes of the conventional cell.", "The remaining notes are on the crystal's structure and ground state.", "The gap in r²SCAN+rVV10 is typically 20 to 30% too narrow, by our tests."], "caution": "Some of these results are doubtful; see the notes after them.", "values": {"electron_mass_mₑ": 5.8, "electron_masses_by_direction_mₑ": {"along c": 5.1, "along a": 6.0, "along b": 6.4}, "electron_density_of_states_mass_mₑ": 6.9, "effective_density_of_conduction_states_at_300_K_per_cm3": 4.6e+20, "conduction_bottom_at": "zone-boundary point k = (0, 0.5, 0)", "distance_to_the_next_conduction_band_eV": 0.0, "hole_mass_mₑ": 5.7, "hole_masses_by_direction_mₑ": {"along a": 2.0, "along b": 46, "along c": "over 50"}, "hole_density_of_states_mass_mₑ": 10, "effective_density_of_valence_states_at_300_K_per_cm3": 8.2e+20, "valence_top_at": "Γ", "distance_to_the_next_valence_band_eV": 0.0}, "structure": {"cell": {"a": 7.619, "b": 7.771, "c": 12.512}, "sites": [["N", "4a", 0.0038, 0.1354, 0.2307], ["H", "4a", 0.0399, 0.1463, 0.7091], ["H", "4a", 0.0585, 0.6075, 0.3411], ["H", "4a", 0.0891, 0.6702, 0.2114], ["H", "4a", 0.0935, 0.234, 0.2188], ["H", "4a", 0.0729, 0.3275, 0.0338], ["H", "4a", 0.2106, 0.0311, 0.2891], ["H", "4a", 0.214, 0.1646, 0.4819], ["Mg", "4a", 0.066, 0.4921, 0.5864], ["C", "4a", 0.0807, 0.7155, 0.7689], ["C", "4a", 0.1885, 0.7935, 0.0416], ["C", "4a", 0.1696, 0.2915, 0.9717], ["O", "4a", 0.0376, 0.8553, 0.0387], ["O", "4a", 0.092, 0.9878, 0.2685], ["O", "4a", 0.1017, 0.8633, 0.8085], ["O", "4a", 0.1342, 0.1687, 0.9112], ["O", "4a", 0.1918, 0.6205, 0.4667], ["O", "4a", 0.1871, 0.6436, 0.7065], ["O", "4a", 0.2386, 0.6833, 0.1095]], "relaxed_in": "r²SCAN+rVV10", "starting_structure": "a measured one from the Crystallography Open Database"}, "ground_state": {"method": "r²SCAN+rVV10", "program": "dft", "energy_above_hull_meV_per_atom": 219, "magnetic_order": "none"}, "notes_on_the_results": {"notes": ["Two bands meet at the conduction bottom, to within 5 meV.", "Holes, whose edge lies at Γ: 2.03 mₑ along a, 46.4 along b and 76 along c, with a harmonic mean of 5.69. Their density-of-states mass, with all bands and valleys, is 10.3 mₑ. Two bands meet at the edge, to within 5 meV."], "on_the_method": {"known_error": "We have no test on bands as narrow as its electrons' and holes', whose masses depend strongly on the functional, and whose real carriers often hop as small polarons."}}, "run_times": {"this_property": ["r²SCAN+rVV10 single point with band energies, 6 runs (76 atoms, 18 k-points): from 20 s (bands at 24 k-points) to 5.4 min (bands at 320 k-points) on 16 vCPUs, summing to 13 min.", "BoltzTraP2, band interpolation and Boltzmann transport (76 atoms, 18 bands, 192 irreducible k-points): 6 s on 4 vCPUs (Intel Xeon).", "Together these used 3.5 vCPU-hours."]}}